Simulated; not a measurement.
{"formula": "MnVSbO6", "space_group": "Pbcn", "property": "surface energy and band edges", "of": {"face": "(0 1 0)", "termination": "2 O, with Mn at 0.26 Å beneath it as cut"}, "method": {"name": "r²SCAN+U (U = 1.7 eV on Mn and 1 eV on V) on a slab, with HSE06 for the band edges that are marked so", "program": "dft", "known_error": "Magnets with a gap are untested, and on ten faces of other crystals ionisation energies were on average 0.8 eV too low in r²SCAN and 0.4 eV off in HSE06, and up to 1.7 and 1.1 too low. No slab in those tests had a U."}, "notes": ["The slab was started in the crystal's magnetic order, and no other was tried at the face.", "The moments are sizes, for each element's outermost atoms, however deep those lie. Each is within a sphere whose radius is about 0.4 of its atom's shortest bond, so a change in that bond at the face changes the value by that alone.", "The cut breaks 17.3 Mn–O (2.21 Å) bonds per nm², for the two new faces together.", "With a U, the d or f electrons at a face may have several states, and no other was sought.", "The slab is bare and stoichiometric. A learned potential (PET-OMat) chose its cut and starting positions, from which r²SCAN+U relaxed it, with its middle held. A reconstruction may have been missed.", "The values leave out spin–orbit coupling.", "The remaining notes are on the crystal's structure and ground state.", "In our tests on oxides of divalent Mn or Ni, the gap in r²SCAN with a U was mostly too narrow, by up to 1.8 eV.", "r²SCAN+U can choose the wrong magnetic order, or give one to a crystal that really has none."], "caution": "The crystal's structure or ground state is in some doubt; see the notes after the results.", "structure": {"cell": {"a": 4.658, "b": 17.191, "c": 4.96}, "sites": [["Mn", "4c", 0, 0.0583, 0.25], ["V", "4c", 0, 0.3983, 0.25], ["Sb", "4c", 0, 0.7184, 0.25], ["O", "8d", 0.204, 0.3673, 0.5573], ["O", "8d", 0.2453, 0.2947, 0.0752], ["O", "8d", 0.2485, 0.4571, 0.1111]], "relaxed_in": "r²SCAN+U (U = 1.7 eV on Mn and 1 eV on V)", "starting_structure": "a measured one from the Crystallography Open Database", "slab": {"atoms": 72, "thickness_A": 34.4, "surface_cell": {"a": 4.66, "b": 4.96, "gamma": 90.0}}}, "values": {"surface_energy_J_per_m2": 0.66, "ionisation_energy_eV": 5.68, "electron_affinity_eV": 4.46, "ionisation_energy_hse06_eV": 6.19, "electron_affinity_hse06_eV": 4.1, "gap_at_face_eV": 1.22, "tensile_surface_stress_averaged_over_directions_N_per_m": 1.4, "outer_atoms_move_out_from_slab_middle_A": {"O": 0.01}, "moment_within_spheres_of_topmost_atoms_μB": {"Mn": 4.06}, "their_moment_within_spheres_in_the_crystal_μB": {"Mn": 4.14}}, "ground_state": {"method": "r²SCAN+U", "program": "dft", "energy_above_hull_meV_per_atom": 0, "magnetic_order": "ferromagnetic", "kind_of_order_is_decided_in_this_method": false}, "notes_on_the_results": {"notes": ["The remaining notes are on the crystal's structure and ground state.", "The magnetic order is undecided, since the lowest states are too close to rank with confidence."]}, "run_times": {"this_property": ["The learned potential PET-OMat, first guess at the structure, which DFT may not use (36 atoms): 8 s on 4 vCPUs (Intel Xeon).", "The learned potential PET-OMat, screening and relaxations of candidate slabs, 6 runs: from 9 s (at most 96 atoms) to 17 min (at most 200 atoms, 13 faces) on 16 vCPUs, summing to 26 min.", "r²SCAN+U relaxation in a fixed cell, 2 runs (16 k-points, spin-polarised, cell with vacuum): 22 s (36 atoms, 4 steps) and 74 s (72 atoms, 2 steps) on 16 vCPUs (AMD EPYC).", "r²SCAN+U single point (36 atoms, 25 k-points, spin-polarised, cell with vacuum): 4 s on one H100 GPU.", "r²SCAN+U single point, 3 runs (spin-polarised): from 24 s (36 atoms, 9 k-points, cell with vacuum) to 2.6 min (72 atoms, 25 k-points, cell with vacuum) on 4 vCPUs, summing to 4.5 min.", "r²SCAN+U single point with band energies, 3 runs (spin-polarised, cell with vacuum): from 2.2 min (72 atoms, 25 k-points, bands at 38 k-points) to 16 min (180 atoms, 14 k-points, bands at 22 k-points) on 16 vCPUs (AMD EPYC), summing to 28 min.", "HSE06 single point with band energies (36 atoms, 18 k-points, bands at 1 k-point, spin-polarised): 94 s on 16 vCPUs (AMD EPYC).", "r²SCAN+U single point with band energies (36 atoms, 18 k-points, bands at 1 k-point, spin-polarised): 9 s on 16 vCPUs (AMD EPYC).", "HSE06 single point (36 atoms, 9 k-points, spin-polarised, cell with vacuum): 15 min on 16 vCPUs (Intel Xeon).", "r²SCAN+U relaxation in a fixed cell, 4 runs (spin-polarised, cell with vacuum): from 62 s (108 atoms, 4 k-points, 5 steps) to 9.7 min (180 atoms, 10 k-points, 8 steps) on 16 vCPUs (AMD EPYC), summing to 20 min.", "r²SCAN+U single point, 8 runs (spin-polarised): from 28 s (36 atoms, 98 k-points) to 8.0 min (180 atoms, 14 k-points, cell with vacuum) on 16 vCPUs (AMD EPYC), summing to 23 min.", "HSE06 single point, 2 runs (108 atoms, 4 k-points, spin-polarised, cell with vacuum): 10 to 11 min each on 16 vCPUs (AMD EPYC).", "Together these used 37 vCPU-hours and 4 s of an H100.", "These runs were for 3 cuts of its faces together."]}}